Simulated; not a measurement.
{"material": "amorphous Hf₆₂Nb₃₈ oxide", "nominal_atomic_percent": {"Hf": 19.44, "Nb": 11.91, "O": 68.65}, "how_its_cells_were_made": "The learned potential PET-MAD-S 1.6 cooled 6 melts of about 100 atoms (starting temperature 3900 to 4400 K) at 85 to 96 K/ps, with its pressure corrected to DFT's, to 45% of their starting temperature, and then to 300 K in a few ps. VASP, in r²SCAN+rVV10 without spin, then relaxed each glass's atoms and volume at 0 K. Springs kept the hot anions from pairing. So fast a quench leaves more disorder than a real glass has, and the composition may really crystallise or unmix.", "cell": "Number 1 of 6. One cell's values scatter about the glass's.", "atoms_in_the_cell": {"Hf": 19, "Nb": 12, "O": 68}, "structure": {"method": "A learned potential's quench, last relaxed in r²SCAN+rVV10 by our DFT code.", "cubic_cell_side_angstrom": 11.095, "positions_angstrom": {"Hf": [[10.58, 6.72, 4.56], [9.71, 2.55, 0.62], [10.01, 0.09, 7.16], [0.38, 2.38, 4.14], [1.54, 4.67, 10.59], [10.35, 5.92, 7.96], [7.05, 10.1, 7.65], [1.02, 2.59, 7.53], [7.17, 2.17, 9.08], [4.18, 6.31, 0.81], [5.52, 5.93, 3.84], [4.15, 0.29, 8.14], [7.73, 4.71, 6.15], [4.15, 3.75, 9.26], [3.01, 8.12, 3.9], [4.73, 8.4, 9.42], [4.29, 6.13, 6.91], [4.32, 1.04, 0.13], [1.86, 11.08, 5.46]], "Nb": [[1.57, 8.51, 7.33], [2.34, 9.36, 1.18], [3.57, 3.57, 2.16], [7.7, 8.82, 4.6], [1.13, 0.13, 10.2], [7.37, 1.63, 5.85], [8.87, 4.29, 3.09], [6.89, 5.95, 9.53], [5.01, 0.17, 3.43], [2.07, 4.79, 4.82], [7.27, 0.08, 0.44], [8.76, 8.52, 9.83]], "O": [[1.2, 0.64, 3.76], [4.53, 10.37, 10.02], [6.22, 1.48, 4.39], [7.23, 4.72, 3.97], [5.69, 7.01, 10.8], [1.47, 8.45, 2.5], [2.37, 5.51, 6.45], [4.95, 1.87, 9.14], [4.35, 4.24, 7.45], [0.39, 9.93, 6.44], [4.24, 7.08, 5.11], [8.48, 1.32, 7.65], [3.2, 7.65, 8.03], [6.43, 10.07, 3.81], [6.92, 3.13, 7.13], [7.21, 0.13, 9.52], [1.69, 9.73, 8.69], [1.97, 3.21, 3.08], [2.59, 0.95, 7.06], [0.84, 9.55, 0.01], [3.63, 9.77, 2.79], [0.13, 4.56, 4.49], [1.81, 3.04, 5.67], [4.34, 1.74, 2.3], [8.62, 9.66, 0.2], [6.23, 4.21, 9.75], [8.2, 5.54, 8.12], [5.96, 0.69, 7.06], [2.09, 3.44, 9.03], [0.17, 0.92, 8.55], [9.54, 8.46, 4.41], [1.55, 6.65, 4.21], [5.65, 10.8, 1.38], [6.93, 8.62, 9.18], [5.0, 9.57, 7.73], [0.62, 5.82, 9.39], [11.08, 1.11, 0.11], [3.54, 5.47, 10.1], [6.31, 1.73, 0.03], [8.32, 4.02, 1.42], [0.07, 3.84, 0.42], [6.02, 5.63, 5.88], [4.28, 7.16, 2.63], [3.54, 2.99, 0.25], [10.22, 7.74, 9.04], [8.26, 10.9, 5.76], [5.6, 6.7, 8.33], [0.32, 7.19, 6.71], [10.03, 2.69, 2.81], [9.62, 5.97, 2.97], [2.53, 9.09, 5.69], [3.37, 8.15, 0.08], [8.55, 2.99, 5.13], [3.85, 4.56, 4.03], [2.74, 0.97, 9.66], [2.55, 5.14, 1.35], [7.21, 8.52, 6.33], [6.93, 7.4, 3.74], [10.77, 3.98, 7.56], [3.86, 0.17, 4.83], [5.13, 4.82, 1.91], [11.07, 1.4, 5.95], [8.28, 6.74, 10.52], [9.35, 5.88, 5.89], [9.03, 9.79, 8.25], [2.52, 0.13, 0.82], [8.75, 2.74, 10.03], [8.48, 0.98, 1.4]]}}, "density": {"method": "The volume that VASP's r²SCAN+rVV10 gave after the learned potential's quench.", "known_error": "It was 4% from the measured density (root mean square) in 45 oxide glasses and dense films.", "g_per_cm3": 6.8}, "thermal_conductivity": {"method": "Calculated by the harmonic theory of Allen and Feldman, in r²SCAN+rVV10 without spin, by our plane-wave PAW DFT code. That relaxed the cell's atoms again at its volume, to 0.003 eV/Å, and found its force constants by perturbation theory, at 500 eV and Γ. They were interpolated to 4×4×4 wavevectors, with the long-ranged forces of the Born charges. A mode's diffusivity sums its couplings to the others by the heat flux, and we gave that sum's delta function a Gaussian's standard deviation of 1.1 meV, which is four spacings of the lower half of the modes. The modes have Bose–Einstein statistics, and the structure is frozen at every temperature. Anharmonicity, the long free paths of sound waves, any electrons' heat and a film's interfaces are left out.", "known_error": "It usually reads low, and it failed its check on films. For about 55 bulk oxide glasses at room temperature, it gave a median 0.8 of the measured value, and 0.65 to 1.1 for eight in ten. About a quarter of those were measured as diffusivities, which we multiplied by our own heat capacities. For 19 oxide and nitride films the median was 0.8 too, but that range was 0.5 to 1.6, and it predicted the changes between one laboratory's films no better than assuming none. In–Zn and In–Ga–Zn oxides read 0.45 to 0.75, and no oxide of Hf or Zr could be checked. Other temperatures are nearly unchecked, and the cold values can be much lower still, as Si₃N₄'s was at 100 K.", "cautions": ["Some of these results are doubtful; see the notes after them."], "at_300_k_w_per_m_k": 0.705, "along_x_y_and_z_at_300_k_w_per_m_k": [0.715, 0.722, 0.679], "by_temperature_w_per_m_k": {"100 K": 0.352, "150 K": 0.482, "200 K": 0.579, "250 K": 0.652, "300 K": 0.705, "400 K": 0.774, "500 K": 0.814, "600 K": 0.838}, "notes_on_the_results": {"cautions": ["In this cell, some interpolated modes away from Γ are imaginary, and are left out."]}}, "dielectric_response": {"method": "Perturbation theory in r²SCAN+rVV10 by our DFT code, on a shifted 2×2×2 mesh, with the ions' part from the harmonic modes at Γ. One soft mode can dominate that part in a cell.", "known_error": "These weren't themselves checked against measurements. In 356 oxide cells both constants were a median 2% above those of a method in VASP, whose static constant erred by about 25% against measured oxides. That one was 1.6 to 1.8 times too high for five of nine films with much La or Zr, and only 0.4 to 0.6 of the four highest measured constants, those of Nb₂O₅, SrTa₂O₆, LaLuO₃ and a bismuth borate.", "electronic_dielectric_constant": 4.24, "static_dielectric_constant": 19.1, "mean_born_charges_e": {"Hf": 5.1, "Nb": 5.71, "O": -2.43}}, "run_times": ["r²SCAN+rVV10 relaxation, perturbation theory with a field and Allen–Feldman sums in our DFT code (99 atoms): 726 s on 16 vCPUs (AMD EPYC)."]}